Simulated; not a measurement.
{"formula": "CsAuNpTe3", "space_group": "Cmcm", "property": "Mössbauer parameters", "of": {"nucleus": "197Au"}, "method": {"name": "r²SCAN+rVV10", "program": "dft", "known_error": "Those of linear gold(I) were 11 to 38% too small, and those of square-planar gold(III) up to 1.9 mm/s off, most of all where the measured one is near zero. These runs use the DFT code's usual PAW data, as the ground state did."}, "notes": ["The hyperfine field rests on the calculated magnetic order, leaves out its orbital and dipolar parts, which can be as large, and isn't given as a value. It has hardly been tested at this nucleus, and may be several times off.", "Spin–orbit coupling is left out, which can move the gradients at and beside Au, Np and Te. In our tests it moved some heavy elements' by next to nothing, and Bi's in Bi₂Se₃ by over half.", "The gradients are those of the magnetic state, whose order, uneven filling of the orbitals or slight distortion can give a site a gradient or an asymmetry that the structure's symmetry forbids.", "The remaining notes are on the crystal's structure and ground state.", "A partly filled 5f shell has several states in r²SCAN, and a calculation can end in one that is up to 0.1 eV per atom above the lowest, with another gap and another ranking of the magnetic orders.", "The ground state's moments on neptunium are the spins alone, without the orbital moments that spin–orbit coupling brings. The real moments on neptunium, and their order, may be quite different, or they may vanish.", "With moments on an open 5f shell, the gap in r²SCAN+rVV10 was typically one to two thirds of HSE06's in our tests, both without spin–orbit coupling, which may narrow them.", "r²SCAN+rVV10 can choose the wrong magnetic order, or give one to a crystal that really has none."], "caution": "The crystal's structure or ground state is in some doubt; see the notes after the results.", "structure": {"cell": {"a": 4.411, "b": 16.692, "c": 11.406}, "sites": [["Cs", "4c", 0, 0.2502, 0.25], ["Au", "4c", 0, 0.5385, 0.25], ["Np", "4a", 0, 0, 0], ["Te", "4c", 0, 0.9362, 0.25], ["Te", "8f", 0, 0.3747, 0.5464]], "relaxed_in": "r²SCAN+rVV10", "starting_structure": "a calculated one from the Open Quantum Materials Database"}, "values": {"sites": {"Au": {"isomer_shift_mm_per_s": null, "quadrupole_splitting_mm_per_s": -0.57, "Vzz_1e21_V_per_m2": -5.36, "asymmetry": 0.18, "Vzz_axis": "along c", "contact_hyperfine_field_T": null}}}, "ground_state": {"method": "r²SCAN+rVV10", "program": "dft", "energy_above_hull_meV_per_atom": 0, "magnetic_order": "antiferromagnetic", "kind_of_order_is_decided_in_this_method": null}, "notes_on_the_results": {"notes": ["The parameters are for atoms at rest. Velocities are for the γ ray of 77.3 keV. The splitting has the sign of eQVzz, for the ground level's tabulated quadrupole moment Q of +547 mb (Stone, IAEA, INDC(NDS)-0833, 2021).", "At Au the isomer shift comes out as −0.22 mm/s.", "At Au the calculation gives a contact hyperfine field of zero.", "By Löwdin's projections in the DFT code, Au's d orbitals hold 9.71 electrons, and dxy + dx²−y² − (dxz + dyz)/2 − dz² is +0.05, with z along the axis of Vzz. These counts move charge from anions to cations, so they compare only between sites with like neighbours, and to about 0.03 electron. A positive imbalance makes Vzz more positive, but uneven p orbitals, which aren't counted, often outweigh it.", "The isomer shift is against a source in Pt, from the density at the nucleus by a straight line that is fitted to the measured shifts of 12 sites. It misses those by nearly a fifth of their range, so the shift isn't given as a value.", "The remaining notes are on the crystal's structure and ground state.", "The magnetic order is undecided, since the states that were compared may fill their orbitals differently.", "In rougher runs, whose k-points may differ, another magnetic order lies only 1.3 meV per Np above the one that is given, and has a gap in r²SCAN+rVV10 that is about 0.3 eV narrower.", "The ground state's band edges weren't searched for again with spin–orbit coupling, so its gap with that may be too wide.", "We don't give a verdict on whether the magnetic order is decided, which is in doubt."]}, "run_times": {"this_property": ["r²SCAN+rVV10 single point with electric field gradients (24 atoms, 60 k-points, spin-polarised): 2.4 min on 16 vCPUs (Intel Xeon).", "r²SCAN+rVV10 single point (24 atoms, 60 k-points, spin-polarised): 5.1 min on 16 vCPUs (Intel Xeon).", "Together these used 2.0 vCPU-hours."]}}